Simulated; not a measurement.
{"material": "V₃Pt on InGaP₂(001)", "family": "metallic compounds on III–V and II–VI semiconductors", "design": {"semiconductor": "InGaP2", "face": "(001)", "contact": "V3Pt"}, "name": "V₃Pt on InGaP₂(001)", "semiconductor": "InGaP2", "semiconductor_face": "(001)", "contact": "V3Pt", "contact_structure": "relaxed from COD 1538794", "contact_space_group": "Pm-3n", "spin": "none, so any magnetic order is left out", "terminating_element": null, "segregated_element": null, "method": "Periodic cells of alternating semiconductor and contact, each with two interfaces and its own orientation of the contact, which takes the strain. The learned potential PET-MAD chose each cell's endings and arrangement. Our DFT code then relaxed all but the semiconductor's middle in r²SCAN (PAW, 480 eV). A barrier joins r²SCAN's Fermi level to the bulk's HSE06 band edges through the electrostatic potential in that middle, with spin–orbit coupling in the valence edge. It and the interface energy are means of the cell's two interfaces. The interface energy is against the bulk semiconductor and the strained contact, whose strain energy is the learned potential's, at the chemical potentials given, which are in the middle of any range that is left free, and against the pure element for any added atoms. That with no reservoir has each cell at the potentials that favour it least, of those that the two crystals allow with the difference between the two mixed elements held as given. A relaxation has settled once its forces are under 0.12 eV/Å and the next step promises under 0.03 eV, or once they are under 0.35 eV/Å and two steps have gained under 0.03 eV.", "check_against_measurements": {"summary": "This method failed its comparison with measurements on such contacts. Against 47 published barriers of cleanly laid contacts on III–V crystals, nearly all pure metals and two on an antimony-covered face, it was 0.30 eV off (root mean square), and 0.19 eV too low on average. The difference between two contacts on one crystal was 0.22 eV off, which is worse than the 0.17 eV of predicting none, though the difference between two semiconductors under one metal did beat that. These compounds, the ordered alloys and interface energies are unchecked. So these values are this method's, and aren't known to be a real contact's.", "properties": {}}, "notes": ["with one cell, the barrier is that of the arrangement found, and another search could give a different one", "every interface is clean and at 0 K; the search lets the outer 3 to 4 Å of each crystal mix, which for a reactive metal can take up most or all of the contact, as that may be only 11 Å thick", "the search is short and can miss the lowest arrangement, and the barriers have no image lowering or band bending", "the k-mesh is shifted to leave out the zone's centre, so states at a band's very edge aren't sampled; a negative barrier means that the Fermi level lies in the band, and its size is rough", "VASP supplied the band edges' small steps from the k-mesh to the true extrema, and the spin–orbit shift", "the two mixed elements' chemical potentials differ as the energies of formation of InP and GaP do, or as nearly as the contact allows", "InGaP₂ is an ordered crystal, which stands for the alloy with equal parts"], "caution": "Some of these results are doubtful; see the notes after them.", "electron_barrier_eV": 0.73, "hole_barrier_eV": 1.0, "hse06_band_gap_eV": 1.73, "interface_energy_J_per_m2": 0.22, "interface_energy_with_no_reservoir_J_per_m2": 0.93, "values_are": "means over the cells", "cells_without_a_result": 0, "barrier_standard_error_eV": 0.14, "barrier_standard_error_is": "from the 0.14 eV by which such a contact's cells usually scatter", "chemical_potentials_against_the_elements_eV": {"In": -0.35, "Ga": -0.64, "P": -0.35, "V": -0.32, "Pt": -0.97}, "cells": [{"contact_face": "(110)", "contact_strains_percent": [2.5, -3.4], "area_angstrom2": 96.1, "formula": "Ga24In24P54Pt18V74", "electron_barrier_eV": 0.73, "hole_barrier_eV": 1.0, "interface_energy_J_per_m2": 0.22, "rough_electron_barriers_at_the_semiconductors_upper_and_lower_faces_from_the_field_in_its_middle_eV": [0.79, 0.67], "k_mesh": [4, 2, 1], "largest_force_eV_per_angstrom": 0.043, "relaxation_settled": true, "thickest_mixed_layer_angstrom": 1.0, "contact_atoms": 92, "contact_atoms_over_3.6_angstrom_from_the_semiconductors": 54, "structure_from_the_learned_potential": {"lattice_angstrom": [[8.004, 0.0, 0.0], [0.0, 12.006, 0.0], [1.841, -2.039, 37.068]], "species": ["Pt", "Pt", "Pt", "Pt", "Pt", "Pt", "V", "V", "V", "V", "V", "V", "V", "V", "V", "V", "V", "V", "V", "V", "V", "V", "V", "V", "P", "P", "P", "P", "P", "P", "In", "In", "In", "In", "In", "In", "P", "P", "P", "P", "P", "P", "Ga", "Ga", "Ga", "Ga", "Ga", "Ga", "P", "P", "P", "P", "P", "P", "In", "In", "In", "In", "In", "In", "P", "P", "P", "P", "P", "P", "Ga", "Ga", "Ga", "Ga", "Ga", "Ga", "P", "P", "P", "P", "P", "P", "In", "In", "In", "In", "In", "In", "P", "P", "P", "P", "P", "P", "Ga", "Ga", "Ga", "Ga", "Ga", "Ga", "P", "P", "P", "P", "P", "P", "In", "In", "In", "In", "In", "In", "P", "P", "P", "P", "P", "P", "Ga", "Ga", "Ga", "Ga", "Ga", "Ga", "V", "V", "P", "P", "P", "P", "P", "P", "V", "V", "V", "V", "V", "V", "V", "V", "V", "V", "V", "V", "V", "V", "V", "V", "V", "V", "Pt", "Pt", "Pt", "Pt", "Pt", "Pt", "V", "V", "V", "V", "V", "V", "V", "V", "V", "V", "V", "V", "V", "V", "V", "V", "V", "V", "Pt", "Pt", "Pt", "Pt", "Pt", "Pt", "V", "V", "V", "V", "V", "V", "V", "V", "V", "V", "V", "V", "V", "V", "V", "V", "V", "V"], "cartesian_positions_angstrom": [[6.182, 10.044, -15.047], [2.136, 10.006, -15.042], [4.789, 5.99, -15.017], [3.53, 2.051, -15.007], [0.858, 6.038, -14.99], [7.459, 2.002, -14.982], [4.172, 8.512, -14.265], [4.143, 11.537, -14.257], [6.797, 7.519, -14.252], [1.526, 0.527, -14.227], [6.869, 4.523, -14.183], [1.44, 3.514, -14.17], [4.159, 4.022, -13.286], [0.154, 10.016, -13.294], [6.819, 0.01, -13.272], [1.5, 8.029, -13.26], [2.814, 6.041, -13.128], [5.504, 2.008, -13.09], [5.528, 9.57, -12.462], [2.78, 10.465, -12.456], [5.49, 6.537, -12.458], [2.837, 1.516, -12.452], [0.131, 2.513, -12.386], [0.195, 5.548, -12.389], [7.427, 8.007, -12.046], [0.873, 0.022, -12.038], [3.621, 8.128, -12.001], [4.706, 11.893, -11.99], [2.137, 3.915, -11.967], [6.195, 4.16, -11.96], [5.99, 1.874, -10.204], [2.02, 6.2, -10.175], [2.046, 10.076, -9.884], [5.986, 9.896, -9.836], [2.006, 1.853, -9.833], [5.977, 6.213, -9.807], [7.931, 1.985, -8.403], [4.095, 2.008, -8.382], [0.058, 6.028, -8.39], [3.896, 6.01, -8.36], [0.028, 10.006, -8.319], [4.009, 10.006, -8.216], [0.013, 0.011, -7.019], [-0.01, 4.009, -7.072], [0.01, 7.997, -7.009], [4.041, 12.03, -6.995], [3.987, 4.004, -7.046], [3.976, 7.99, -6.98], [6.034, 0.007, -5.705], [5.998, 4.011, -5.746], [6.005, 7.989, -5.719], [2.018, 12.024, -5.723], [1.985, 3.988, -5.743], [1.987, 7.998, -5.693], [6.003, 10.005, -4.164], [6.003, 2.001, -4.164], [6.003, 6.003, -4.164], [2.001, 10.005, -4.164], [2.001, 2.001, -4.164], [2.001, 6.003, -4.164], [8.004, 10.005, -2.616], [0.0, 2.001, -2.616], [0.0, 6.003, -2.616], [4.002, 10.005, -2.616], [4.002, 2.001, -2.616], [4.002, 6.003, -2.616], [0.0, 0.0, -1.308], [0.0, 4.002, -1.308], [0.0, 8.004, -1.308], [4.002, 12.006, -1.308], [4.002, 4.002, -1.308], [4.002, 8.004, -1.308], [6.003, 0.0, 0.0], [6.003, 4.002, 0.0], [6.003, 8.004, 0.0], [2.001, 12.006, 0.0], [2.001, 4.002, 0.0], [2.001, 8.004, 0.0], [6.003, 10.005, 1.549], [6.003, 2.001, 1.549], [6.003, 6.003, 1.549], [2.001, 10.005, 1.549], [2.001, 2.001, 1.549], [2.001, 6.003, 1.549], [8.004, 10.005, 3.098], [0.0, 2.001, 3.098], [0.0, 6.003, 3.098], [4.002, 10.005, 3.098], [4.002, 2.001, 3.098], [4.002, 6.003, 3.098], [0.0, 0.0, 4.406], [0.0, 4.002, 4.406], [0.0, 8.004, 4.406], [4.002, 12.006, 4.406], [4.002, 4.002, 4.406], [4.002, 8.004, 4.406], [5.996, -0.018, 5.65], [6.011, 4.006, 5.652], [6.003, 8.0, 5.722], [2.0, 11.98, 5.73], [2.004, 4.019, 5.732], [2.002, 8.0, 5.817], [5.998, 1.995, 7.138], [5.944, 10.031, 7.228], [6.049, 5.967, 7.226], [2.0, 1.997, 7.252], [1.97, 10.037, 7.381], [2.028, 5.964, 7.386], [7.955, 1.924, 8.742], [4.044, 2.042, 8.748], [7.885, 10.173, 8.848], [4.116, 5.804, 8.854], [-0.032, 5.802, 8.908], [4.021, 10.174, 8.911], [7.418, 3.686, 10.142], [4.57, 0.272, 10.146], [7.376, 0.114, 10.156], [4.614, 3.85, 10.162], [7.235, 8.472, 10.324], [4.787, 7.491, 10.337], [7.4, 6.114, 11.158], [4.605, 9.85, 11.158], [2.507, 9.91, 12.175], [1.495, 6.049, 12.176], [6.732, 10.008, 12.218], [4.044, 2.048, 12.203], [7.961, 1.912, 12.205], [5.277, 5.955, 12.224], [6.058, 3.594, 12.412], [5.948, 0.362, 12.412], [0.629, 8.359, 12.62], [3.368, 7.6, 12.622], [0.661, 11.527, 12.639], [3.339, 4.437, 12.647], [3.356, 11.945, 13.322], [0.649, 4.012, 13.328], [6.004, 7.98, 13.463], [1.999, 1.974, 13.465], [4.652, 9.968, 13.616], [7.356, 5.987, 13.619], [4.717, 2.468, 14.397], [7.288, 1.485, 14.398], [7.359, 10.497, 14.418], [4.647, 5.464, 14.423], [1.986, 9.481, 14.448], [2.013, 6.482, 14.449], [1.368, 12.007, 15.188], [2.636, 3.952, 15.189], [5.312, 11.99, 15.193], [6.695, 3.969, 15.195], [7.991, 7.997, 15.254], [4.017, 7.965, 15.253], [6.001, 9.496, 16.099], [0.672, 5.482, 16.079], [3.339, 1.489, 16.05], [6.005, 6.467, 16.103], [0.663, 2.466, 16.057], [3.33, 10.48, 16.084], [3.327, 5.957, 16.92], [6.002, 1.976, 16.918], [0.674, 10.003, 16.921], [4.662, 3.97, 16.932], [7.342, 11.99, 16.931], [2.001, 7.981, 16.969], [4.672, 8.47, 17.792], [7.328, 4.454, 17.762], [2.009, 0.476, 17.763], [7.336, 7.497, 17.797], [1.992, 3.483, 17.767], [4.678, 11.51, 17.766], [5.327, 5.97, 18.639], [0.002, 1.977, 18.635], [2.677, 9.999, 18.64], [1.326, 5.967, 18.638], [3.998, 1.978, 18.634], [6.678, 9.996, 18.641], [3.325, 7.495, 19.474], [5.994, 3.486, 19.488], [0.666, 11.504, 19.499], [3.335, 4.46, 19.499], [6.01, 0.473, 19.497], [0.675, 8.471, 19.48], [0.664, 3.967, 20.327], [3.332, 11.994, 20.337], [5.999, 7.983, 20.301], [1.999, 1.979, 20.368], [4.67, 9.992, 20.352], [7.33, 5.973, 20.346], [2.004, 6.463, 21.18], [4.661, 2.475, 21.196], [7.34, 10.49, 21.205], [4.661, 5.482, 21.205], [7.341, 1.483, 21.205], [1.998, 9.507, 21.186]]}, "structure_relaxed_in_r2scan": {"lattice_angstrom": [[8.004, 0.0, 0.0], [0.0, 12.006, 0.0], [1.853, -2.041, 37.018]], "species": ["Pt", "Pt", "Pt", "Pt", "Pt", "Pt", "V", "V", "V", "V", "V", "V", "V", "V", "V", "V", "V", "V", "V", "V", "V", "V", "V", "V", "P", "P", "P", "P", "P", "P", "In", "In", "In", "In", "In", "In", "P", "P", "P", "P", "P", "P", "Ga", "Ga", "Ga", "Ga", "Ga", "Ga", "P", "P", "P", "P", "P", "P", "In", "In", "In", "In", "In", "In", "P", "P", "P", "P", "P", "P", "Ga", "Ga", "Ga", "Ga", "Ga", "Ga", "P", "P", "P", "P", "P", "P", "In", "In", "In", "In", "In", "In", "P", "P", "P", "P", "P", "P", "Ga", "Ga", "Ga", "Ga", "Ga", "Ga", "P", "P", "P", "P", "P", "P", "In", "In", "In", "In", "In", "In", "P", "P", "P", "P", "P", "P", "Ga", "Ga", "Ga", "Ga", "Ga", "Ga", "V", "V", "P", "P", "P", "P", "P", "P", "V", "V", "V", "V", "V", "V", "V", "V", "V", "V", "V", "V", "V", "V", "V", "V", "V", "V", "Pt", "Pt", "Pt", "Pt", "Pt", "Pt", "V", "V", "V", "V", "V", "V", "V", "V", "V", "V", "V", "V", "V", "V", "V", "V", "V", "V", "Pt", "Pt", "Pt", "Pt", "Pt", "Pt", "V", "V", "V", "V", "V", "V", "V", "V", "V", "V", "V", "V", "V", "V", "V", "V", "V", "V"], "cartesian_positions_angstrom": [[6.154, 10.04, -15.031], [2.142, 10.012, -15.026], [4.802, 6.002, -14.992], [3.495, 2.04, -14.989], [0.82, 6.02, -14.976], [7.48, 2.024, -14.968], [4.134, 8.508, -14.229], [4.161, 11.539, -14.219], [6.801, 7.551, -14.23], [1.501, 0.5, -14.209], [6.835, 4.523, -14.118], [1.456, 3.52, -14.106], [4.147, 4.02, -13.271], [0.142, 10.016, -13.299], [6.82, 0.022, -13.241], [1.48, 8.019, -13.236], [2.822, 6.054, -13.151], [5.481, 1.998, -13.121], [5.499, 9.599, -12.449], [2.786, 10.44, -12.43], [5.494, 6.538, -12.432], [2.802, 1.517, -12.436], [0.146, 2.414, -12.352], [0.165, 5.637, -12.363], [7.408, 8.05, -12.022], [0.873, -0.021, -12.012], [3.6, 8.094, -11.97], [4.695, 11.939, -11.957], [2.14, 3.952, -11.892], [6.17, 4.126, -11.886], [6.052, 1.923, -10.209], [1.996, 6.113, -10.163], [2.061, 10.085, -9.884], [5.993, 9.893, -9.855], [2.04, 1.952, -9.842], [5.981, 6.119, -9.816], [7.966, 1.995, -8.404], [4.137, 2.011, -8.413], [0.055, 6.008, -8.376], [3.889, 5.994, -8.381], [0.033, 9.999, -8.336], [4.02, 10.0, -8.229], [0.027, 0.009, -7.037], [-0.001, 4.003, -7.054], [0.006, 7.988, -7.024], [4.051, 12.033, -7.015], [4.0, 3.994, -7.055], [3.976, 7.978, -6.999], [6.044, 0.007, -5.711], [6.002, 4.013, -5.735], [6.001, 7.99, -5.721], [2.028, 12.024, -5.727], [2.0, 3.985, -5.734], [1.984, 7.999, -5.7], [6.003, 10.005, -4.164], [6.003, 2.001, -4.164], [6.003, 6.003, -4.164], [2.001, 10.005, -4.164], [2.001, 2.001, -4.164], [2.001, 6.003, -4.164], [8.004, 10.005, -2.616], [0.0, 2.001, -2.616], [0.0, 6.003, -2.616], [4.002, 10.005, -2.616], [4.002, 2.001, -2.616], [4.002, 6.003, -2.616], [0.0, 0.0, -1.308], [0.0, 4.002, -1.308], [0.0, 8.004, -1.308], [4.002, 12.006, -1.308], [4.002, 4.002, -1.308], [4.002, 8.004, -1.308], [6.003, 0.0, 0.0], [6.003, 4.002, 0.0], [6.003, 8.004, 0.0], [2.001, 12.006, 0.0], [2.001, 4.002, 0.0], [2.001, 8.004, 0.0], [6.003, 10.005, 1.549], [6.003, 2.001, 1.549], [6.003, 6.003, 1.549], [2.001, 10.005, 1.549], [2.001, 2.001, 1.549], [2.001, 6.003, 1.549], [8.004, 10.005, 3.098], [0.0, 2.001, 3.098], [0.0, 6.003, 3.098], [4.002, 10.005, 3.098], [4.002, 2.001, 3.098], [4.002, 6.003, 3.098], [0.0, 0.0, 4.406], [0.0, 4.002, 4.406], [0.0, 8.004, 4.406], [4.002, 12.006, 4.406], [4.002, 4.002, 4.406], [4.002, 8.004, 4.406], [5.993, -0.015, 5.664], [6.013, 4.012, 5.664], [6.003, 8.002, 5.715], [1.996, 11.981, 5.73], [2.006, 4.024, 5.73], [2.001, 8.002, 5.806], [6.003, 1.998, 7.166], [5.927, 10.025, 7.246], [6.077, 5.977, 7.244], [2.001, 1.998, 7.251], [1.954, 10.033, 7.387], [2.046, 5.97, 7.389], [7.971, 1.927, 8.758], [4.036, 2.059, 8.757], [7.87, 10.128, 8.848], [4.136, 5.863, 8.847], [0.004, 5.826, 8.923], [3.995, 10.168, 8.923], [7.361, 3.679, 10.132], [4.645, 0.303, 10.128], [7.408, 0.084, 10.158], [4.592, 3.9, 10.16], [7.222, 8.426, 10.321], [4.787, 7.558, 10.324], [7.388, 6.059, 11.173], [4.617, 9.925, 11.172], [2.516, 9.897, 12.146], [1.485, 6.077, 12.147], [6.739, 9.987, 12.21], [4.048, 2.043, 12.205], [7.954, 1.922, 12.206], [5.264, 5.989, 12.21], [6.052, 3.62, 12.406], [5.949, 0.349, 12.405], [0.64, 8.39, 12.635], [3.36, 7.585, 12.636], [0.676, 11.513, 12.657], [3.325, 4.459, 12.655], [3.336, 11.937, 13.335], [0.663, 4.035, 13.331], [6.002, 7.987, 13.479], [2.0, 1.983, 13.462], [4.642, 9.966, 13.624], [7.36, 6.006, 13.624], [4.704, 2.475, 14.383], [7.3, 1.488, 14.383], [7.342, 10.491, 14.412], [4.663, 5.482, 14.411], [2.016, 9.505, 14.441], [1.985, 6.467, 14.441], [1.346, 12.011, 15.203], [2.654, 3.959, 15.202], [5.32, 12.004, 15.198], [6.685, 3.966, 15.196], [7.998, 8.012, 15.265], [4.007, 7.96, 15.266], [5.995, 9.49, 16.078], [0.659, 5.469, 16.076], [3.32, 1.475, 16.049], [6.01, 6.481, 16.078], [0.68, 2.489, 16.049], [3.34, 10.501, 16.079], [3.326, 5.957, 16.9], [6.002, 1.982, 16.908], [0.674, 10.013, 16.903], [4.676, 3.975, 16.916], [7.328, 11.995, 16.918], [2.0, 7.985, 16.94], [4.671, 8.47, 17.788], [7.335, 4.453, 17.768], [2.0, 0.484, 17.765], [7.333, 7.502, 17.788], [2.0, 3.479, 17.764], [4.67, 11.516, 17.77], [5.325, 5.968, 18.623], [-0.003, 1.976, 18.621], [2.676, 9.996, 18.621], [1.325, 5.975, 18.618], [4.002, 1.986, 18.621], [6.679, 10.003, 18.626], [3.334, 7.496, 19.457], [5.994, 3.485, 19.482], [0.671, 11.507, 19.474], [3.33, 4.463, 19.468], [6.012, 0.481, 19.483], [0.667, 8.474, 19.458], [0.659, 3.967, 20.32], [3.34, 11.999, 20.324], [6.002, 7.987, 20.297], [2.0, 1.981, 20.353], [4.674, 9.988, 20.338], [7.33, 5.979, 20.333], [2.026, 6.465, 21.146], [4.656, 2.473, 21.198], [7.351, 10.513, 21.175], [4.648, 5.463, 21.168], [7.348, 1.485, 21.2], [1.974, 9.506, 21.154]]}}], "notes_on_the_results": {"notes": ["in cell 1 the two interfaces together are rich in the semiconductor's anions, as the search could choose among a face's endings and add atoms; a real contact with fewer to draw on could have another barrier", "the search could add or remove atoms at the chemical potentials given, as if from a reservoir, and the interface energy includes what that gained; had the two crystals been their only source, with pure elements left over or the alloy's proportions shifted, the same cells would give 0.93 J/m², or less if those elements reacted in turn", "along (001) this ordered alloy is a stack of pure planes, and the search tried only three of each face's four endings, so which parent compound's layer meets the contact, and a surplus of up to a plane, may come from that limit or from only a slight preference"]}, "run_times": ["structure search with the learned potential PET-MAD, 2 runs (175 to 194 atoms): 1,059 to 1,153 s each on 16 vCPUs (AMD EPYC).", "r²SCAN relaxation in our DFT code (194 atoms): 429 s on 16 vCPUs (Intel Xeon).", "r²SCAN single point in our DFT code (194 atoms): 442 s on 60 vCPUs (Intel Xeon)."]}